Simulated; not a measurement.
{"formula": "C2H18N18", "space_group": "P-1", "property": "relaxed structure and formation energy", "method": {"name": "r²SCAN+rVV10", "program": "dft", "known_error": "On molecular and organic crystals with hydrogen in our tests, none with a Hubbard U, it put 14 formation energies 0.1 eV per atom below their measured enthalpies, and made volumes 5% too small, on average. Its competing phases and elements may have used any of our builds. Put on one zero, their energies agreed within 0.13 meV per atom in nine of ten, but about one magnetic run in fifty ended in another state."}, "notes": ["The hull is built from a list of measured and predicted phases of these elements, in the same method. Most of those were relaxed by a learned potential and then loosely by DFT, which in a few left the potential's cell as it was.", "The formation energy leaves out zero-point energy, which matters with so much hydrogen, and in our tests those of compounds rich in N–H bonds lay 0.06 to 0.19 eV per atom below their measured enthalpies.", "The cohesive energy is relative to free atoms, and not to free molecules.", "An organic compound can lie far above the hull and still keep, since its bonds change only over high barriers.", "The groups are judged by their atoms' distances, and leave out bonds to metals.", "A label such as H1 counts that element's sites, in the structure's order.", "The formation energy is relative to graphite, H₂ molecules and N₂ molecules.", "In a crystal of molecules, the gap in r²SCAN+rVV10 was typically 35 to 45% narrower than by G₀W₀ in our tests."], "caution": "Some of these results are doubtful; see the notes after them.", "structure": {"cell": {"a": 4.477, "b": 8.404, "c": 9.209, "alpha": 108.27, "beta": 94.35, "gamma": 104.18}, "sites": [["C", "2i", 0.2381, 0.0536, 0.3868], ["H", "2i", 0.0482, 0.4816, 0.34], ["H", "2i", 0.1125, 0.6847, 0.3414], ["H", "2i", 0.1565, 0.6183, 0.9407], ["H", "2i", 0.2495, 0.8136, 0.0769], ["H", "2i", 0.2422, 0.1539, 0.0006], ["H", "2i", 0.4411, 0.6273, 0.1598], ["H", "2i", 0.4182, 0.4333, 0.1911], ["H", "2i", 0.4298, 0.3671, 0.6565], ["H", "2i", 0.4751, 0.8441, 0.8719], ["N", "2i", 0.0246, 0.2454, 0.3663], ["N", "2i", 0.0413, 0.9805, 0.251], ["N", "2i", 0.0881, 0.8965, 0.7591], ["N", "2i", 0.0957, 0.5598, 0.2739], ["N", "2i", 0.2306, 0.218, 0.4597], ["N", "2i", 0.3365, 0.7147, 0.0182], ["N", "2i", 0.4081, 0.564, 0.2426], ["N", "2i", 0.4086, 0.9581, 0.4361], ["N", "2i", 0.4427, 0.23, 0.0745]], "relaxed_in": "r²SCAN+rVV10", "before_relaxation": {"source": "a measured one from the Crystallography Open Database", "space_group": "P-1", "cell": {"a": 4.621, "b": 8.585, "c": 9.271, "alpha": 108.49, "beta": 95.29, "gamma": 102.99}, "sites": [["C", "2i", 0.2384, 0.0523, 0.3867], ["H", "2i", 0.079, 0.488, 0.34], ["H", "2i", 0.119, 0.663, 0.345], ["H", "2i", 0.179, 0.642, 0.952], ["H", "2i", 0.268, 0.807, 0.067], ["H", "2i", 0.29, 0.169, 0.007], ["H", "2i", 0.421, 0.625, 0.174], ["H", "2i", 0.434, 0.453, 0.2], ["H", "2i", 0.449, 0.369, 0.669], ["H", "2i", 0.479, 0.822, 0.873], ["N", "2i", 0.0302, 0.2414, 0.365], ["N", "2i", 0.0472, 0.9803, 0.2519], ["N", "2i", 0.0817, 0.8977, 0.7596], ["N", "2i", 0.1045, 0.5594, 0.2799], ["N", "2i", 0.2326, 0.2133, 0.4596], ["N", "2i", 0.3306, 0.716, 0.0176], ["N", "2i", 0.4062, 0.5686, 0.2451], ["N", "2i", 0.4091, 0.9574, 0.4372], ["N", "2i", 0.4506, 0.2385, 0.0738]]}}, "values": {"formation_energy_eV_per_atom": 0.012, "energy_above_hull_meV_per_atom": 263, "cohesive_energy_eV_per_atom": 3.77, "band_gap_eV": 2.24, "gap_is_direct": true, "least_direct_gap_eV": 2.24, "density_g_per_cm3": 1.55, "volume_Å3_per_atom": 8.28, "magnetic_order": "none", "covalent_groups_of_non_metals_per_formula_unit": {"C2N10": 1, "N2H5": 2, "N2H4": 2}, "dimensions_of_bonding": 0, "is_polar": false, "nearest_neighbours_Å": {"H–N": 1.02, "N–N": 1.27, "C–N": 1.34}, "neighbours": {"C": "3 N (2 at 1.34 and 1 at 1.38 Å)", "H1, H2, H3, H4 and H9": "1 N at 1.02 Å, facing 1 N at 2.05 to 2.21 Å (N–H···N 146 to 163°)", "H5": "1 N at 1.02 Å, facing 1 N at 2.34 Å (N–H···N 150°)", "H6 and H8": "1 N at 1.04 to 1.06 Å, facing 1 N at 1.77 to 1.85 Å (N–H···N 158 to 164°)", "H7": "1 N at 1.06 Å, facing 1 N at 1.74 Å (N–H···N 169°)", "N1 and N3": "2 N at 1.32 to 1.33 Å (110° apart)", "N2, N5 and N8": "1 N at 1.27 to 1.33 Å and 1 C at 1.34 to 1.38 Å (N–N–C 105 to 114°)", "N4, N6 and N9": "2 H at 1.02 Å (108° apart) and 1 N at 1.44 Å", "N7": "3 H (1 at 1.04 and 2 at 1.06 Å) and 1 N at 1.44 Å"}, "lowest_mixture_of_other_formulas": [{"formula": "NH3", "space_group": "P2_13", "share_of_atoms": 0.491, "formation_energy_eV_per_atom": -0.365, "structure_is_from": "the Materials Project"}, {"formula": "C3H6N6", "space_group": "P2_1/c", "share_of_atoms": 0.263, "formation_energy_eV_per_atom": -0.23}, {"formula": "N2", "space_group": "P4_2/mnm", "share_of_atoms": 0.246, "formation_energy_eV_per_atom": -0.047, "structure_is_from": "the Materials Project"}], "energy_above_that_mixture_meV_per_atom": 263}, "measured": ["Measured at 193 K: a = 4.621 Å, b = 8.585 Å, c = 9.271 Å, α = 108.49°, β = 95.29° and γ = 102.99° (Inorganic Chemistry, 2001; COD 4319947). The relaxed volume is 6.0% smaller. In the measured cell, the relaxed fractional coordinates put every atom but H within 0.08 Å of its measured place, and every H within 0.23 Å. A measured place of H is often rough, above all where it was found with X-rays, which hardly see H and put it too near the atom that it is bonded to.", "Measured: volume 8.80 Å³/atom (193 K, diffraction)."], "notes_on_the_results": {"notes": ["DFT reaches this structure both by itself and after a learned potential has taken the relaxation's first steps. No distortion of lower symmetry was looked for, except any that an order of spins or orbitals brings, so the crystal may be unstable against one.", "Its volume ends 6% smaller than in the measured structure from which it began. The calculation leaves out thermal and zero-point expansion.", "The strongest bonds, judged by their lengths, form separate C₂N₁₀, N₂H₅ and N₂H₄ groups, and the shortest contact between those is H–N at 1.74 Å. Between atoms other than H it is N–N at 2.78 Å.", "Learned potentials relaxed some other structures of this formula and put them higher, and DFT didn't calculate them, so one may still be lower. The nearest is in space group P2_1/c, and is estimated to lie about 15 meV per atom higher.", "The relaxed crystal is itself among the listed phases, and the Materials Project or the COD lists a sample in its space group.", "No moments survive from a start with parallel spins.", "The band gap is direct, at the zone-boundary point k = (0.5, −0.5, 0). The valence bands are as high at a point near k = (−0.46, 0.25, 0.13), to within 0.01 eV. Here k is in the reciprocal axes of the conventional cell."]}, "run_times": {"relaxation_and_ground_state": ["The learned potential PET-MAD, first guess at the structure, which DFT may not use (38 atoms): 33 s on 4 vCPUs (AMD EPYC).", "r²SCAN+rVV10 single point, 2 runs (38 atoms, 36 k-points, spin-polarised): 9 s each on 16 vCPUs (AMD EPYC).", "r²SCAN+rVV10 relaxation, 4 runs (38 atoms): from 13 s (144 k-points, 2 steps) to 26 s (36 k-points, 15 steps) on 16 vCPUs (AMD EPYC), summing to 67 s.", "r²SCAN+rVV10 single point with band energies, 3 runs (38 atoms, 36 k-points): from 8 s (bands at 30 k-points) to 11 s (bands at 75 k-points) on 16 vCPUs, summing to 29 s.", "Together these used 33 vCPU-minutes."]}}